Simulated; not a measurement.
{"formula": "Ni12Al4C", "space_group": "P4/mmm", "property": "magnetic ground state among collinear orders", "method": {"name": "r²SCAN", "program": "dft", "known_error": "On metals of V to Ni other than oxides and halides in our tests, it told rightly whether a magnet has a net moment or is an antiferromagnet in 82 of 96, made strong magnets' net moments 14% too large on average, and gave moments to 13 of 22 that have no magnetic order. Its competing phases and elements may have used any of our builds. Put on one zero, their energies agreed within 0.13 meV per atom in nine of ten, but about one magnetic run in fifty ended in another state."}, "notes": ["The moments are spins alone, and a site's is that within a sphere whose radius is about 0.4 of its atom's shortest bond.", "A label such as Ni1 counts that element's sites, in the structure's order.", "Moments that are too large can reverse the polarisation's sign, as they do in iron.", "In our tests r²SCAN made most magnetic metals' net moments too large, a few by over half. A weak moment can be several times too large, and even a large one may not be real."], "caution": "Some of these results are doubtful; see the notes after them.", "structure": {"cell": {"a": 3.633, "c": 13.955}, "sites": [["Ni", "2e", 0, 0.5, 0.5], ["Ni", "2f", 0, 0.5, 0], ["Ni", "2g", 0, 0, 0.1326], ["Ni", "2g", 0, 0, 0.3777], ["Ni", "4i", 0, 0.5, 0.2573], ["Al", "2h", 0.5, 0.5, 0.1397], ["Al", "2h", 0.5, 0.5, 0.3799], ["C", "1a", 0, 0, 0]], "relaxed_in": "r²SCAN", "starting_structure": "a calculated one from the Materials Project"}, "values": {"magnetic_order": "ferromagnetic", "kind_of_order_is_decided_in_this_method": false, "net_moment_μB_per_formula_unit": 2.02, "magnetisation_T": 0.13, "site_moments_μB": {"Ni1": 0.33, "Ni2": 0.03, "Ni3": 0.06, "Ni4": 0.37, "Ni5": 0.21}, "spin_polarisation_at_fermi_level_percent": -25, "list_of_orders": [{"order": "parallel spins", "energy_meV_per_magnetic_atom": 0}, {"order": "spins opposed in none of the Ni4–Ni4 pairs at 3.41 Å and all of the Ni5–Ni5 pairs at 7.18 Å", "energy_meV_per_magnetic_atom": 0.4}, {"order": "spins opposed in all of the Ni4–Ni4 pairs at 3.41 Å and all of the Ni5–Ni5 pairs at 7.18 Å (0.2 μB on only 1/4 of the Ni)", "energy_meV_per_magnetic_atom": 9.1}]}, "ground_state": {"method": "r²SCAN", "program": "dft", "energy_above_hull_meV_per_atom": 46}, "notes_on_the_results": {"notes": ["By their coarse meshes of k-points, the list's energies can be several meV off.", "The polarisation is averaged over about 0.1 eV, and is negative since it favours the minority spin.", "The magnetic order is undecided, since the lowest states are too close to rank with confidence. One of them has opposed spins and no net moment, and the values are for another. DFT often gives a metal weak moments that the real one lacks, so this one's may not be real.", "This is the lowest state found from 24 collinear starts. The list's distances and energies, per magnetic atom, are from rougher runs with fewer k-points, on the structure relaxed from parallel spins. With the full k-points, and relaxed only where that promised a gain, the best other state lies 0.8 meV per magnetic atom higher. The list leaves out the state without moments, which lies at +9.2. The atoms that count as magnetic here are 2/3 of the Ni."]}}